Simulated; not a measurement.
{"title": "Ligand exchange on a hydrogen-ended face, on Ge(100)-(2×1), with one H on each dimer atom: AlMe₂(OiPr) monomer binds at Ge–H and loses Me as CH₄", "sort": "ligand exchange on a hydrogen-ended face", "process": "Steps of this sort occur in a precursor's half-cycle of atomic layer deposition. These molecules and this surface are one of many combinations that were calculated for comparison, and need not be a working process.", "equation": "Ge–H* + AlMe₂(OiPr) → Ge–AlMe(OiPr)* + CH₄", "notation": "A star marks what is bound to the surface. Me is methyl and OiPr is isopropoxo. AlMe₂(OiPr) arrives as a monomer. Such compounds can form dimers or chains, and the energies leave out what it takes to part those.", "surface": "Ge(100)-(2×1), with one H on each dimer atom", "molecules": ["AlMe₂(OiPr), isopropoxodimethylaluminium (DMAI)", "CH₄, methane"], "series": [{"series": "on several surfaces: AlMe₂(OiPr) monomer binds at X–H and loses Me as CH₄", "what_changes": "the surface", "here": "Ge(100)-(2×1), with one H on each dimer atom"}, {"series": "on Ge(100)-(2×1), with one H on each dimer atom: a precursor of Al binds at Ge–H and loses Me as CH₄", "what_changes": "the rest of the precursor", "here": "AlMe₂(OiPr) monomer"}], "method": {"slab": "The slab was cut from the bulk crystal, with 7 atomic layers and an H-capped back. The lowest 2 layers and their H are held. The cell has r²SCAN+rVV10's own lattice constants. For this record DFT relaxed all but the 32 held atoms of the slab's 80 (Ge₅₆H₂₄), in a periodic cell of 11.31 by 11.31 Å at 90° (1.28 nm²) that is 30 Å high.", "dft": "Plane-wave PAW DFT in our DFT code, with a cutoff of 540 eV (around which the plane waves fade out), a 2×2 mesh of k-points shifted from Γ by 0.5 and 0.5 of a step, Gaussian smearing of 0.01 eV and a dipole correction. Each gas is one molecule in a box, at the same cutoff. Structures were converged on r²SCAN+rVV10's own forces, to 0.03 eV/Å unless a doubt says otherwise, by our optimiser, in which a learned potential only chooses the next point. Each energy is then a single point with a search for lower electronic states, magnetic ones included. The values in HSE06-D3(BJ), rev-vdW-DF2, RPBE and ωB97M-V are such single points on r²SCAN+rVV10's structures, and not those methods' own minima or saddles. RPBE has no dispersion term, so can put a state that dispersion binds, as it does a large adsorbed molecule, far too high.", "search": "Paths were searched with the potential PET-MAD (PET-MAD-S 1.6, learned from r²SCAN without spin), with D3(BJ) added. From 2 choices of reacting atoms it relaxed 224 poses with the bonds half made, tried to climb from 32 of them to saddles, and drove the bonds from 20 other starts, and found 19 paths, repeats included. A second learned potential made 157 further searches for saddles and relaxed 200 poses of the adsorbed gas. The path that is given began as the second potential's proposal. 7 of the lowest paths were then tried in DFT. The record gives one that runs downhill from the gas if there is one, and otherwise the lowest, preferring those without side reactions. Each saddle has a negative curvature in DFT, and was followed down on both sides. A lower path, or another reaction altogether, may exist. Any barrier between the gas and the path's start wasn't searched for in DFT.", "zero_point_terms": "They are harmonic, from the vibrations of 16 atoms at and around the reacting bonds, with all the others held. Each is for r²SCAN+rVV10's own states, and needn't suit a method whose value is between others. None is given for a value whose free molecule isn't wholly among those atoms.", "warnings": "The optimiser's points go through the program's interface for dynamics, which can warn of a trajectory's energy whenever the search jumps to an unrelated structure. A real change of electronic state at a given structure shows against its single point, and is then listed as a doubt."}, "known_errors": ["This sort of step hasn't been checked against measurements. Where 17 of our saddles' energies from the gas were set against experiments, mostly for small molecules on silicon and metals, r²SCAN+rVV10 was off by 0.38 eV on average (70% of their mean size), and too low in 16. On the same structures the error was 0.30 eV (55%) in rev-vdW-DF2, 0.28 eV (51%) in RPBE.", "In 97 random steps of this kind, searched with one potential, a second search with twice the tries found a path more than 0.1 eV lower, or one with no barrier, in 16, where barriers averaged 0.9 eV. Three slower ones hadn't ended, and neither search can find a mechanism that wasn't among its routes.", "On our structures, mostly of non-metals, VASP's single points repeated 133 of r²SCAN+rVV10's barriers to 0.008 eV on average (1% of their mean size), and 159 reaction energies to 0.012 eV (1%). A finer k-mesh moved such values by under 0.01 eV on average (under 1%), and by 0.17 eV at most.", "Energies are electronic ones, extrapolated to no smearing, with no zero-point, thermal or entropy terms and no spin–orbit coupling. They hold for this slab and coverage, and the slab's size wasn't varied for this case."], "reacting_bonds": {"site_and_mechanism": "at a GeH bonded to three Ge, with that group's own hydrogen", "bonds_to_form": ["H74–C86", "Al81–Ge50"], "bonds_to_break": ["Ge50–H74", "Al81–C86"]}, "outcome": "One saddle was found on the path.", "values": [{"quantity": "barrier", "definition": "The energy of the saddle less that of the adsorbed complex. The path itself starts 0.10 eV above the latter, and no barrier between those two was calculated.", "eV": {"r²SCAN+rVV10": 0.94, "HSE06-D3(BJ)": 1.0, "rev-vdW-DF2": 0.89, "RPBE": 0.8, "ωB97M-V": 1.32}, "agreement": "The slab's 4 methods with dispersion span 0.43 eV, or 46% of r²SCAN+rVV10's value.", "zero_point_term_to_add_eV": {"r²SCAN+rVV10": -0.02}}, {"quantity": "saddle's energy from the gas", "definition": "The energy of the saddle less that of the reactants apart. It's negative where the saddle lies below the gas's level.", "eV": {"r²SCAN+rVV10": 0.32, "HSE06-D3(BJ)": 0.25, "rev-vdW-DF2": 0.35, "RPBE": 1.18, "ωB97M-V": 0.64}, "agreement": "The slab's 4 methods with dispersion agree on the sign, and span 0.39 eV, or 122% of r²SCAN+rVV10's value. RPBE, without dispersion, has the same sign as r²SCAN+rVV10."}, {"quantity": "reverse barrier", "definition": "The energy of the saddle less that of the path's end.", "eV": {"r²SCAN+rVV10": 1.56, "HSE06-D3(BJ)": 1.68, "rev-vdW-DF2": 1.55, "RPBE": 1.54, "ωB97M-V": 1.89}, "agreement": "The slab's 4 methods with dispersion span 0.34 eV, or 22% of r²SCAN+rVV10's value.", "zero_point_term_to_add_eV": {"r²SCAN+rVV10": -0.13}}, {"quantity": "largest rise", "definition": "Each method's own largest rise from one state to a later one, between the reactants and the products, among the states that it calculated. In r²SCAN+rVV10 it's from the adsorbed complex to the saddle.", "eV": {"r²SCAN+rVV10": 0.94, "HSE06-D3(BJ)": 1.0, "rev-vdW-DF2": 0.89, "RPBE": 1.18, "ωB97M-V": 1.32}, "agreement": "The slab's 4 methods with dispersion span 0.43 eV, or 46% of r²SCAN+rVV10's value.", "zero_point_term_to_add_eV": {"r²SCAN+rVV10": -0.02}}, {"quantity": "adsorption energy", "definition": "The energy of the adsorbed complex less that of the reactants apart. It's negative where the gas binds, before it reacts. Only places near the reacting sites were searched.", "eV": {"r²SCAN+rVV10": -0.62, "HSE06-D3(BJ)": -0.76, "rev-vdW-DF2": -0.54, "RPBE": 0.38, "ωB97M-V": -0.68}, "agreement": "The slab's 4 methods with dispersion agree on the sign, and span 0.22 eV, or 35% of r²SCAN+rVV10's value. RPBE, without dispersion, has the opposite sign to r²SCAN+rVV10."}, {"quantity": "reaction energy", "definition": "The energy of the products apart less that of the reactants apart. It's negative where the step releases energy. The surface after was relaxed from this path's end, and may not be in its lowest form.", "eV": {"r²SCAN+rVV10": -1.02, "HSE06-D3(BJ)": -1.19, "rev-vdW-DF2": -1.03, "RPBE": -0.57, "ωB97M-V": -0.99}, "agreement": "The slab's 4 methods with dispersion agree on the sign, and span 0.20 eV, or 20% of r²SCAN+rVV10's value. RPBE, without dispersion, has the same sign as r²SCAN+rVV10."}, {"quantity": "reaction energy before anything leaves", "definition": "The energy of the path's end less that of the reactants apart.", "eV": {"r²SCAN+rVV10": -1.24, "HSE06-D3(BJ)": -1.43, "rev-vdW-DF2": -1.2, "RPBE": -0.36, "ωB97M-V": -1.25}, "agreement": "The slab's 4 methods with dispersion agree on the sign, and span 0.23 eV, or 19% of r²SCAN+rVV10's value. RPBE, without dispersion, has the same sign as r²SCAN+rVV10."}, {"quantity": "desorption energy of what leaves", "definition": "The energy of the products apart less that of the path's end. It includes the surface's relaxation afterwards, and no barrier to it was searched for.", "eV": {"r²SCAN+rVV10": 0.22, "HSE06-D3(BJ)": 0.24, "rev-vdW-DF2": 0.16, "RPBE": -0.22, "ωB97M-V": 0.26}, "agreement": "The slab's 4 methods with dispersion agree on the sign, and span 0.10 eV, or 45% of r²SCAN+rVV10's value. RPBE, without dispersion, has the opposite sign to r²SCAN+rVV10.", "zero_point_term_to_add_eV": {"r²SCAN+rVV10": -0.04}}], "rate_constants": {"about": "log₁₀ of rates in s⁻¹ over one saddle at one site, by harmonic transition-state theory. Each takes its method's energies, and r²SCAN+rVV10's quantum vibrations of the atoms that the zero-point terms cover, with those under 50 cm⁻¹ raised to that. The spread is that of the methods with dispersion. It isn't the whole error, since tunnelling, other paths, anharmonic motion and the other atoms' entropy are left out. None is given where a barrier is too low for the theory, or from a molecule that the method binds by under 3kT. They haven't been checked against measurements, and aren't rates of growth or etching.", "tables": [{"of": "From the adsorbed complex over the saddle. The molecule can desorb instead, so this doesn't rank gases by how readily they react.", "rates": [{"celsius": 100, "log10_per_second": {"r²SCAN+rVV10": 0.4, "HSE06-D3(BJ)": -0.5, "rev-vdW-DF2": 1.0, "RPBE": null, "ωB97M-V": -4.8}, "spread_in_decades": 5.8}, {"celsius": 200, "log10_per_second": {"r²SCAN+rVV10": 3.1, "HSE06-D3(BJ)": 2.4, "rev-vdW-DF2": 3.5, "RPBE": null, "ωB97M-V": -1.1}, "spread_in_decades": 4.6}, {"celsius": 300, "log10_per_second": {"r²SCAN+rVV10": 4.8, "HSE06-D3(BJ)": 4.2, "rev-vdW-DF2": 5.2, "RPBE": null, "ωB97M-V": 1.4}, "spread_in_decades": 3.8}, {"celsius": 400, "log10_per_second": {"r²SCAN+rVV10": 6.0, "HSE06-D3(BJ)": 5.5, "rev-vdW-DF2": 6.3, "RPBE": null, "ωB97M-V": 3.1}, "spread_in_decades": 3.2}]}, {"of": "Backwards from the path's end over the saddle. The molecule can desorb instead, so this doesn't rank gases by how readily they react.", "rates": [{"celsius": 100, "log10_per_second": {"r²SCAN+rVV10": -7.5, "HSE06-D3(BJ)": -9.1, "rev-vdW-DF2": -7.5, "RPBE": null, "ωB97M-V": -12.1}, "spread_in_decades": 4.6}, {"celsius": 200, "log10_per_second": {"r²SCAN+rVV10": -3.5, "HSE06-D3(BJ)": -4.8, "rev-vdW-DF2": null, "RPBE": null, "ωB97M-V": -7.1}}, {"celsius": 300, "log10_per_second": {"r²SCAN+rVV10": -0.9, "HSE06-D3(BJ)": -1.9, "rev-vdW-DF2": null, "RPBE": null, "ωB97M-V": -3.8}}, {"celsius": 400, "log10_per_second": {"r²SCAN+rVV10": null, "HSE06-D3(BJ)": 0.1, "rev-vdW-DF2": null, "RPBE": null, "ωB97M-V": -1.5}}]}]}, "notes": ["A separate search over sites and conformers found no product of this equation alone that lies more than 0.05 eV below this path's."], "states": {"about": "All of these are r²SCAN+rVV10's, unless a key names another method. An atom's number is its place in the cell, and a bonded neighbour is any atom within about 1.3 times the sum of the covalent radii, which at a saddle can be a mere contact. Energies count from the surface before the step, with any arriving gas far away. An imaginary wavenumber is from DFT's curvature along a direction that the optimiser's model gave, so its size is a lower limit. Stiff vibrations are the harmonic ones above 1300 cm⁻¹, of the atoms around the reacting bonds alone. Bader's charges are left out where their basins were doubtful, and on a slab with covalent bonds between like atoms, where their signs can mislead. Löwdin's are on another scale, and are too positive by the electrons that their orbitals miss, as their mean shows. A slab's gap and edges are those of the whole thin slab at its k-points, surface states and underside included, so they aren't the material's own. Those points omit Γ, so they can overstate even the slab's gap, and serve only to compare states. Where a molecule has no bound empty level, its LUMO is a state of its box. The dipole is the whole cell's, and is positive where its positive end is on top.", "in_order": [{"state": "the surface before the step", "is": "a minimum", "lengths_Å": {"Ge50–H74": 1.54}, "stiff_vibrations_per_cm": [2048, 2055], "bonded_neighbours_Å": {"Ge50": "H74 1.54, Ge42 2.45, Ge47 2.45, Ge53 2.50", "H74": "Ge50 1.54"}, "loewdin_charges_e": {"Ge50": 0.1, "H74": -0.02, "mean of all atoms": 0.03}, "gap_eV": {"r²SCAN+rVV10": 1.39, "HSE06-D3(BJ)": 1.79}, "band_edges_from_the_vacuum_eV": {"r²SCAN+rVV10": {"highest_filled": -4.93, "lowest_empty": -3.54}, "HSE06-D3(BJ)": {"highest_filled": -5.11, "lowest_empty": -3.32}}, "dipole_e_Å": -0.01}, {"state": "the arriving gas", "is": "a molecule of AlC₅H₁₃O", "lengths_Å": {"Al81–C86": 1.95}, "bonded_neighbours_Å": {"Al81": "O93 1.70, C82 1.94, C86 1.95", "C86": "H87 1.09, H89 1.09, H88 1.09, Al81 1.95"}, "loewdin_charges_e": {"Al81": 1.27, "C86": -0.9, "mean of all atoms": 0.03}, "homo_lumo_gap_eV": {"r²SCAN+rVV10": 5.97, "HSE06-D3(BJ)": 6.39}}, {"state": "the adsorbed complex", "is": "a minimum off the path, the lowest that was found with the gas whole, which may lie at another site", "energy_eV": -0.62, "lengths_Å": {"Al81–C86": 1.96, "Al81–H74": 2.03, "Al81–Ge50": 3.47}, "bonded_neighbours_Å": {"Ge50": "H74 1.56, Ge47 2.44, Ge42 2.45, Ge53 2.49", "H74": "Ge50 1.56", "Al81": "O93 1.71, C82 1.95, C86 1.96", "C86": "H89 1.09, H88 1.10, H87 1.10, Al81 1.96"}, "loewdin_charges_e": {"Ge50": 0.14, "H74": -0.08, "Al81": 1.17, "C86": -0.86, "mean of all atoms": 0.03}, "gap_eV": {"r²SCAN+rVV10": 1.39, "HSE06-D3(BJ)": 1.79}, "dipole_e_Å": -0.19}, {"state": "the path's start", "is": "a minimum", "energy_eV": -0.52, "lengths_Å": {"H74–C86": 2.7, "Al81–Ge50": 3.37, "Ge50–H74": 1.56, "Al81–C86": 1.95}, "other_bonds_since_the_reactants": "H74–Al81 formed"}, {"state": "the saddle", "is": "a saddle", "energy_eV": 0.32, "lengths_Å": {"H74–C86": 1.56, "Al81–Ge50": 2.73, "Ge50–H74": 1.87, "Al81–C86": 2.08}, "angles_deg": {"Ge50–H74–C86": 178, "Al81–C86–H74": 54, "H74–Ge50–Al81": 38, "C86–Al81–Ge50": 90}, "imaginary_wavenumber_per_cm": 1051, "bonded_neighbours_Å": {"Ge50": "H74 1.87, Ge42 2.46, Ge47 2.46, Ge53 2.52, Al81 2.73", "H74": "Al81 1.71, Ge50 1.87", "Al81": "O93 1.69, H74 1.71, C82 1.94, C86 2.08, Ge50 2.73", "C86": "H87 1.09, H88 1.09, H89 1.10, Al81 2.08"}, "loewdin_charges_e": {"Ge50": -0.1, "H74": 0.13, "Al81": 1.15, "C86": -0.77, "mean of all atoms": 0.03}, "gap_eV": {"r²SCAN+rVV10": 1.38, "HSE06-D3(BJ)": 1.78}, "dipole_e_Å": 0.18}, {"state": "the path's end", "is": "a minimum", "energy_eV": -1.24, "lengths_Å": {"H74–C86": 1.09, "Al81–Ge50": 2.47, "Ge50–H74": 3.38, "Al81–C86": 3.08}, "bonded_neighbours_Å": {"Ge50": "Ge42 2.46, Ge47 2.46, Ge53 2.51, Al81 2.47", "H74": "C86 1.09", "Al81": "O93 1.69, C82 1.94, Ge50 2.47", "C86": "H87 1.09, H88 1.09, H89 1.09, H74 1.09"}, "loewdin_charges_e": {"Ge50": -0.18, "H74": 0.17, "Al81": 1.03, "C86": -0.63, "mean of all atoms": 0.03}, "gap_eV": {"r²SCAN+rVV10": 1.37, "HSE06-D3(BJ)": 1.76}, "dipole_e_Å": 0.08}, {"state": "the surface after the step", "is": "a minimum", "lengths_Å": {"Al81–Ge50": 2.46}, "stiff_vibrations_per_cm": [1434, 1439, 2045, 3011, 3086, 3099], "bonded_neighbours_Å": {"Ge50": "Ge42 2.46, Ge47 2.46, Ge53 2.51, Al81 2.46", "Al81": "O93 1.69, C82 1.94, Ge50 2.46"}, "loewdin_charges_e": {"Ge50": -0.18, "Al81": 1.04, "mean of all atoms": 0.03}, "gap_eV": {"r²SCAN+rVV10": 1.37, "HSE06-D3(BJ)": 1.77}, "band_edges_from_the_vacuum_eV": {"r²SCAN+rVV10": {"highest_filled": -4.85, "lowest_empty": -3.48}, "HSE06-D3(BJ)": {"highest_filled": -5.05, "lowest_empty": -3.28}}, "dipole_e_Å": 0.05}, {"state": "the leaving gas", "is": "a molecule of CH₄", "lengths_Å": {"H74–C86": 1.09}, "bonded_neighbours_Å": {"H74": "C86 1.09", "C86": "H88 1.09, H87 1.09, H89 1.09, H74 1.09"}, "loewdin_charges_e": {"H74": 0.21, "C86": -0.65, "mean of all atoms": 0.04}, "homo_lumo_gap_eV": {"r²SCAN+rVV10": 9.74, "HSE06-D3(BJ)": 10.18}}]}, "structures": {"about": "Positions in Å of the reacting groups and the atoms that hold them, with the vacuum along +z. The slab is periodic in its plane, so two bonded atoms may be printed a cell apart. The minima and saddles are r²SCAN+rVV10's.", "the path's start": "Ge42 7.13 6.97 13.98; Ge47 10.00 9.84 14.00; Ge50 9.02 7.94 15.18; Ge53 10.79 6.18 15.27; H74 8.53 8.36 16.60; Al81 9.04 8.30 18.53; C82 8.31 6.51 18.86; H83 8.47 6.18 19.89; H84 8.77 5.75 18.22; H85 7.24 6.48 18.68; C86 7.97 9.92 18.74; H87 6.94 9.78 18.42; H88 8.39 10.75 18.16; H89 7.95 10.24 19.78; C90 11.75 6.79 19.72; C91 11.94 7.96 18.76; C92 12.86 9.02 19.35; O93 10.72 8.56 18.40; H94 12.71 6.34 19.98; H95 11.11 6.02 19.28; H96 11.28 7.14 20.64; H97 12.41 7.57 17.84; H98 12.96 9.85 18.65; H99 12.43 9.40 20.28; H100 13.85 8.61 19.56", "the saddle": "Ge42 7.16 7.00 14.01; Ge47 9.98 9.80 14.01; Ge50 8.98 7.98 15.33; Ge53 10.77 6.20 15.26; H74 8.32 8.93 16.80; Al81 9.04 8.03 18.06; C82 8.18 6.40 18.66; H83 8.22 6.32 19.76; H84 8.66 5.50 18.26; H85 7.13 6.36 18.37; C86 7.79 9.69 18.06; H87 6.72 9.48 17.96; H88 8.03 10.63 17.56; H89 8.02 9.84 19.12; C90 11.72 6.89 19.73; C91 11.84 8.06 18.77; C92 12.72 9.16 19.33; O93 10.57 8.61 18.47; H94 12.70 6.47 19.96; H95 11.11 6.09 19.30; H96 11.26 7.22 20.67; H97 12.29 7.70 17.84; H98 12.78 10.00 18.63; H99 12.30 9.54 20.27; H100 13.73 8.80 19.52", "the path's end": "Ge42 7.18 7.01 13.99; Ge47 9.97 9.79 14.01; Ge50 8.99 7.97 15.35; Ge53 10.77 6.20 15.25; H74 8.33 10.94 16.80; Al81 8.30 8.42 17.68; C82 6.43 8.60 18.19; H83 6.32 9.26 19.06; H84 6.02 7.63 18.46; H85 5.83 9.00 17.38; C86 8.49 11.50 17.74; H87 7.57 12.01 17.99; H88 9.29 12.21 17.57; H89 8.78 10.83 18.55; C90 11.30 6.89 19.50; C91 10.91 8.19 18.81; C92 11.57 9.39 19.45; O93 9.50 8.34 18.86; H94 12.38 6.73 19.43; H95 10.79 6.05 19.03; H96 11.01 6.94 20.55; H97 11.23 8.13 17.75; H98 11.28 10.31 18.94; H99 11.26 9.47 20.50; H100 12.65 9.31 19.41"}, "run_times": ["search for the step's paths with the learned potential PET-MAD and D3(BJ) (100 atoms): 3,325 s on 16 vCPUs (AMD EPYC).", "first guesses at the step's saddles with the learned potential PET-MAD and D3(BJ) (100 atoms): 189 s on 16 vCPUs (Intel Xeon).", "searches for saddles and their ends with a learned potential, and not DFT, 3 runs (100 atoms): 25 to 75 s each on one shared H100.", "turning groups about their bonds, with no energies: 4 s on 4 vCPUs (AMD EPYC).", "relaxations with a learned potential, and not DFT, 2 runs (95 to 100 atoms): 38 to 46 s each on one shared H100.", "checks of the proposed structures with the learned potential PET-MAD and D3(BJ), 2 runs (100 atoms): 48 to 90 s each on 8 vCPUs (AMD EPYC, Intel Xeon).", "r²SCAN+rVV10 relaxation in our DFT code, with the learned potential PET-MAD choosing the steps, 10 runs (80 to 100 atoms): 64 to 288 s each on 16 vCPUs (AMD EPYC, Intel Xeon).", "r²SCAN+rVV10 single point in our DFT code, with a search for lower electronic states, 13 runs (80 to 100 atoms): 121 to 489 s each on 16 vCPUs (AMD EPYC, Intel Xeon, Intel Xeon 6975P-C).", "r²SCAN+rVV10 relaxation of a molecule in our DFT code, with the learned potential PET-MAD choosing the steps, 3 runs (5 to 20 atoms): 19 to 46 s each on 8 vCPUs (AMD EPYC).", "r²SCAN+rVV10 single point of a molecule in our DFT code, with a search for lower electronic states, 3 runs (5 to 20 atoms): 19 to 35 s each on 8 vCPUs (AMD EPYC).", "r²SCAN+rVV10 search for saddles and their ends in our DFT code, with the learned potential PET-MAD choosing the steps (100 atoms): 2,222 s on 16 vCPUs (AMD EPYC).", "search for the lowest product with the learned potential PET-MAD and D3(BJ) (100 atoms): 407 s on 16 vCPUs (Intel Xeon).", "rev-vdW-DF2 single point of a molecule in our DFT code, with a search for lower electronic states, 2 runs (5 to 20 atoms): 17 to 29 s each on 8 vCPUs (AMD EPYC).", "RPBE single point of a molecule in our DFT code, with a search for lower electronic states, 2 runs (5 to 20 atoms): 7 to 18 s each on 8 vCPUs (AMD EPYC).", "HSE06-D3(BJ) single point of a molecule in our DFT code, with a search for lower electronic states (20 atoms): 15 s on one H200.", "ωB97M-V single point of a molecule in our DFT code, with a search for lower electronic states (20 atoms): 18 s on one H200.", "HSE06-D3(BJ) single point of a molecule in our DFT code, with a search for lower electronic states (5 atoms): 14 s on 8 vCPUs (AMD EPYC).", "ωB97M-V single point of a molecule in our DFT code, with a search for lower electronic states (5 atoms): 47 s on 8 vCPUs (AMD EPYC).", "rev-vdW-DF2 single point in our DFT code, with a search for lower electronic states (80 atoms): 102 s on 16 vCPUs (AMD EPYC).", "RPBE single point in our DFT code, with a search for lower electronic states (80 atoms): 86 s on 16 vCPUs (AMD EPYC).", "HSE06-D3(BJ) single point in our DFT code, with a search for lower electronic states (80 atoms): 788 s on 16 vCPUs (AMD EPYC).", "ωB97M-V single point in our DFT code, with a search for lower electronic states (80 atoms): 2,985 s on 16 vCPUs (AMD EPYC).", "rev-vdW-DF2 single points on 4 structures in our DFT code, with a search for lower electronic states (100 atoms): 541 s on 16 vCPUs (Intel Xeon).", "RPBE single points on 4 structures in our DFT code, with a search for lower electronic states (100 atoms): 1,157 s on 16 vCPUs (Intel Xeon).", "HSE06-D3(BJ) single points on 4 structures in our DFT code, with a search for lower electronic states (100 atoms): 4,838 s on 16 vCPUs (AMD EPYC).", "a run of our DFT code that needed more memory (95 atoms): 3,901 s on 16 vCPUs (Intel Xeon).", "ωB97M-V single points on 4 structures in our DFT code, with a search for lower electronic states (100 atoms): 302 s on one H100.", "r²SCAN+rVV10 force constants by finite differences in our DFT code, 5 runs (80 to 100 atoms): 696 to 3,146 s each on 16 vCPUs (AMD EPYC, Intel Xeon).", "r²SCAN+rVV10 force constants by finite differences in our DFT code, 2 runs (5 to 20 atoms): 91 to 292 s each on 8 vCPUs (AMD EPYC)."]}